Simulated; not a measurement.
{"formula": "Zr4In3", "space_group": "P6/mmm", "property": "orbital make-up of the electronic states", "method": {"name": "r²SCAN, with Löwdin's projections of the states", "program": "our DFT code", "known_error": "In our tests on 61 crystals, our DFT code and VASP agreed within 0.05 eV on a centre and 1 point on a share nine times in ten, but another choice of orbitals often changes a share by 10 to 60% of itself, and typically moves a centre by 0.1 eV, or by 0.3 for an early metal's d and 0.7 for a metal's p."}, "notes": ["Our DFT code projects the states on free atoms' orbitals, made orthogonal by Löwdin's method, and our own script averages over energy, so counts and shares are approximate.", "A shell's centre is the mean energy of the middle 80% of its filled states, over all its element's atoms, and its marks are the means around their 10% and 90% points. Its count includes its share of the bonds, so a formally empty shell has one too.", "Energies are from the Fermi level, and states are counted down to −17 eV. A shell may have gaps between its marks, so its centre is a mean and needn't be a level. Weight in a distant band can pull a mark far out, and the centre too.", "Densities of states are of both spins, and are converged to about 5%, except beside narrow peaks and in dips. Those at the Fermi level are averaged over about 0.1 eV, so beside a steep edge they take in its tail.", "The rest of the states lies in shells that aren't named, such as most elements' outer s, or in no orbital, as between the atoms. Most metals' empty p shells aren't projected on, so their neighbours' counts and shares take in part of that weight.", "These states are calculated without spin–orbit coupling, which would split In 5p."], "structure": {"cell": {"a": 5.72, "c": 5.476}, "sites": [["Zr", "2c", "1/3", "2/3", 0], ["Zr", "2e", 0, 0, 0.2349], ["In", "3g", 0.5, 0, 0.5]], "relaxed_in": "r²SCAN", "starting_structure": "a calculated one from the Alexandria database"}, "values": {"filled_shells": {"Zr 4d": {"electrons_per_atom": 3.1, "centre_eV": -1.34, "lower_mark_eV": -3.6, "upper_mark_eV": -0.5}, "In 5s": {"electrons_per_atom": 1.0, "centre_eV": -6.31, "lower_mark_eV": -8.9, "upper_mark_eV": -2.3}, "In 5p": {"electrons_per_atom": 2.4, "centre_eV": -3.01, "lower_mark_eV": -7.1, "upper_mark_eV": -0.8}}, "states_at_the_fermi_level_per_eV_per_atom": 0.35, "mean_states_per_eV_per_atom_in_ranges_from_the_fermi_level": {"−1.5 to 0 eV": 1.06, "−0.3 to 0 eV": 0.36, "0 to 0.3 eV": 0.39, "0 to 1.5 eV": 0.64}, "shares_at_the_fermi_level_percent": {"Zr 4d": 83, "In 5p": 9, "In 5s": 1, "the rest": 7}, "states_at_the_fermi_level_per_eV_per_atom_of_its_element": {"Zr 4d": 0.51, "In 5s": 0.01, "In 5p": 0.078}}, "ground_state": {"method": "r²SCAN", "program": "our DFT code", "energy_above_hull_meV_per_atom": 15, "magnetic_order": "none"}, "notes_on_the_results": {"notes": ["Within 1.5 eV of the Fermi level the density of states, per eV and atom and averaged over about 0.1 eV, is highest (1.51) at −1.00 eV. It stays above half of that from −1.63 to −0.48 eV, which reaches beyond those 1.5 eV. Within 1.5 eV of the Fermi level it is lowest (0.35) at −0.10 eV."]}, "run_times": {"this_property": ["Our DFT code, r²SCAN single point with density of states (7 atoms, 7×7×7 k-mesh, 2,028-point k-mesh for the density of states): 27 s on 4 vCPUs (AMD EPYC)."]}}